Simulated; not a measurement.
{"film": "amorphous In₂O₃", "defect": "one added F", "series": "Added F atoms in amorphous In₂O₃, from site to site", "method": "Plane-wave PAW DFT in our DFT code, at the one k-point (¼, ¼, ¼) and at the film's own fixed lattice. r²SCAN found the structures, with the middle of a smooth cutoff at 330 eV in the searches and then at 540 eV. HSE06, DD-PBE0 and HISS are single points at those structures, at 510 eV. DD-PBE0 has 1/ε∞ = 0.243 of exact exchange, by the film's calculated ε∞, and HISS is a double range-separated hybrid. An even number of electrons was relaxed without spin, and then tested for a lower magnetic state in r²SCAN, but not in the hybrids. \"HSE06, relaxed\" is no single point, but has each structure converged again in HSE06. At each charge DFT relaxed starting structures about the site. Where a first round of those gave a form of the wanted sort, with an even number of electrons, a learned potential proposed more. The lowest form of that sort was taken, which needn't be the lowest in the cell. Where hops were searched, it then settled, step by step, into any lower minimum that it reaches with its charge kept, either over less than 0.2 eV or, if that minimum is no hop away, by a way no higher than its lowest hop. The film wasn't annealed about it. Only the ion F⁻ was searched, between the film's atoms or in the place of an O that it pushes out. The first starts lay within about 3.5 Å of the chosen O, and were followed wherever they relaxed to. A formation energy has the Fermi level at the same method's conduction edge, counts F from ½F₂ at rest, and has Kumagai and Oba's correction for a charge's images. The edges are from a 2×2×2 mesh through Γ. Electrons that spread over more than a quarter of the atoms are the band's, and give no value. Atoms' charges and spins, lengths and harmonic wavenumbers are r²SCAN's, the last with all but the defect's own atoms held. A free energy adds the ideal gases, those atoms' modes and an O₂'s spin states, less the chosen O's three modes for each O of the film that those atoms include or replace, and no other change in the film's vibrations or edges. To see whether the glass itself had relaxed, each of r²SCAN's forms was undone and relaxed, which can miss a gain. A form one hop away wasn't, and may include one. It's the end of a hop that was recorded, and others may end lower. In, Ga and Zn count as bonded to O, F or N within 2.65, 2.35 and 2.5 Å, and to Cl within 0.35 more. Two anions are bonded within 2.1 Å, or 2.3 with Cl. A metal's count of O leaves out an added O₂. Its bond to O is broken or made if it passes that length by 0.15 Å on both sides. Coordinates are in Å from the middle of the defect's anions, or from the O that has most of a lone hole, as are a form's distances to the chosen site and to other forms. The film's change leaves out any atom that is added or taken out, with its bonds.", "film's_making": "The film is modelled by 7 cubic, periodic and stoichiometric cells of 180 atoms, with no surface and no hydrogen of their own. A learned potential cooled each from a melt, at 30 K/ps from 1,900 to 700 K, at no pressure. Most compositions were cooled more slowly, but those like this one then tend to crystallise. 5 more of this film's cells were dropped for beginning to crystallise. r²SCAN relaxed the cells to zero pressure, though a cube keeps a shear stress of about 1 GPa, and aged them: it put a vacancy (neutral, and +2) or a proton at each O, or a hydride beside each metal atom, relaxed, undid that and relaxed again, and kept any form that was over 0.04 eV lower with no O–O or metal–metal bond. A wider search can still find lower ones. A sputtered or ALD film isn't made so, and its structure may differ.", "known_errors": "At 30 sites of ten such defects in three compositions, r²SCAN's search was repeated with up to twice the starts and other random shakes. Of their 55 forms, 51 kept their energy within 0.05 eV. The other four differed by 0.3 to 0.5 eV (20 to 35% of r²SCAN's mean gap), two each way, so a search can miss a lower form. In cells four times as large, relaxed again in r²SCAN at the lower cutoff and with no new search, 55 formation energies moved by 0.13 eV, and 39 levels by 0.12 (root mean squares; both about 9% of that gap). Those of charged added O, of two holes and of two trapped electrons moved by up to 0.5. At the same structures, 16 r²SCAN levels differed in VASP by 0.04 eV, and 47 formation energies by 0.08 (root mean squares; 3 and 6% of that gap).", "lab_check": "No energy or level of this defect in an amorphous film was compared with a measurement, so those and their trends with composition are unchecked. In crystals, the enthalpies of making ZnF₂ and GaF₃ from their metals' oxides and F₂, with O₂ given off, were compared with measured ones, at 298 K and with r²SCAN's harmonic modes. HSE06's were 2.5% off (0.05 eV for each F; a root mean square), within our bar of 0.2 eV, r²SCAN's and DD-PBE0's 3%, and HISS's 6%. HSE06's gap of amorphous InGaZnO₄ is 21% under measured ones, and DD-PBE0's and HISS's are 8 to 9% over.", "cell": {"atoms": "In72 O108", "side_Å": 13.55, "film's_density_g/cm³": 6.77}, "site": "cell 2, site 152, an O that was chosen at random, apart from its cell's others, though its defect then led to a lower form of the cell", "cell's_gap_eV": {"r²SCAN": 1.08, "HSE06": 2.03, "DD-PBE0": 2.66, "HISS": 2.92, "HSE06, relaxed": 2.08}, "calculated_static_permittivity_in_the_correction": 15.9, "charges": [{"charge": "−1", "starting_structures": "54", "it_is": "a fluoride ion", "its_anions": [{"atom": "F", "its_metals_(and_how_many_O_each_has)": "In at 2.13 Å (4 O), In at 2.24 Å (5 O), In at 2.63 Å (5 O)", "Bader_charge_e": -0.8}], "from_the_chosen_site_Å": 10.11, "film's_change": {"furthest_move": "O by 0.52 Å", "move_over_0.5_Å": "1 O"}, "atoms_within_3.5_Å_xyz": "F 0.00 0.00 0.00; In -1.50 -0.97 1.15; In 1.70 -1.37 0.49; O 2.54 0.60 0.33; In 1.49 1.82 -1.17; O 1.26 -1.90 -1.44; O -2.52 0.77 0.80; O 0.17 -2.41 1.46; O 0.21 2.91 0.12; In -0.09 -1.01 -2.74; O -0.17 1.38 2.62; O -1.99 -1.00 -1.96; O 0.81 0.81 -2.81; In 1.88 1.29 2.37; In -1.50 2.60 1.49", "its_own_atoms'_wavenumbers_cm⁻¹": [375, 306, 188], "formation_energy_eV": {"r²SCAN": -3.33, "HSE06": -3.22, "DD-PBE0": -3.51, "HISS": -3.95, "HSE06, relaxed": -3.26}, "of_which_the_images'_correction_in_r²SCAN_eV": 0.08, "to_add_for_a_free_energy_eV": {"against": "1 bar of F₂", "100 °C": 0.33, "250 °C": 0.45}}], "notes": ["Adding this defect and undoing it lowered the cell by 0.17 eV in r²SCAN, so the search began again from the lower cell, in which the chosen O may have moved, and all values are counted from that."], "note_on_the_runs": "A run of rough relaxations has up to four, with the time of all and the steps of the longest.", "run_times": ["rough r²SCAN relaxations of a search, in our DFT code, 31 runs (180 to 181 atoms): 93 to 2,854 s each on 4 vCPUs (AMD EPYC, Intel Xeon).", "relaxations with a learned potential, and not DFT, 2 runs (181 atoms): 8 to 12 s each on one shared H100.", "r²SCAN relaxation and single point, in our DFT code, 4 runs (180 to 181 atoms): 180 to 793 s each on 8 vCPUs (AMD EPYC, Intel Xeon).", "single points in HSE06, DD-PBE0, HISS, with the search for lower states, in our DFT code, 2 runs (180 to 181 atoms): 43 to 52 s each on one H100.", "HSE06 relaxation and single point, in our DFT code, 2 runs (180 to 181 atoms): 23 to 26 s each on one H100.", "r²SCAN force constants by finite differences, in our DFT code, 2 runs (180 to 181 atoms): 236 to 278 s each on 8 vCPUs (AMD EPYC).", "the molecule F₂ in each method, with its modes, in our DFT code (2 atoms): 136 s on 8 vCPUs (AMD EPYC).", "rough r²SCAN relaxations of a search, in our DFT code (180 atoms): 54 s on 8 vCPUs (AMD EPYC).", "single points in r²SCAN, HSE06, DD-PBE0, HISS, with the search for lower states, in our DFT code (180 atoms): 151 s on one H100.", "single points in HSE06, with the search for lower states, in our DFT code (180 atoms): 47 s on one H100."]}